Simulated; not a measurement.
{"material": "amorphous Ta₀.₆Si₀.₄O₂.₃ on Si", "family": "amorphous insulators on silicon, germanium and other cubic channels", "design": {"channel": "Si", "host": "Ta", "guest": "Si", "share": 0.4, "nitrogen": 0}, "what": "one periodic stack of amorphous Ta₀.₆Si₀.₄O₂.₃ and Si(001), with two interfaces", "formula": "Ta20O92Si101", "method": "A stack is periodic, with two abrupt interfaces on Si(001), and has no native oxide, interlayer, hydrogen or fixed charge. The insulator has just enough extra anions to take the electrons of the faces' cut bonds. The insulator was melted and quenched between the faces by the learned potential PET-MAD, with every mass set to 25 u, under restraints that keep the channel whole, its back bonds free of anions, the anions apart and the film unpolarised. Then r²SCAN relaxed it for up to about eight steps at one k-point, with the channel's inner planes held, and lined up the two sides by the potentials at their atoms. The insulator's edges are medians over 6 cells of the glass alone, which PET-MAD quenched and r²SCAN relaxed. They are from PBE0 with 1/ε∞ of exact exchange, in one snapshot of PET-MAD's zero-point and 300 K vibrations. The channel's edges are HSE06's at r²SCAN's lattice, with the valence edge raised as spin–orbit coupling raises r²SCAN's. The code is our DFT code, but for the channel's lattice and spin–orbit shift and the glass's ε∞, which are VASP's.", "check_against_measurements": {"summary": "This method failed its check, against internal photoemission from one group on 12 channels and photoemission from seven groups on silicon. Between channels, a change in the insulator's conduction edge over the channel's valence edge was 0.68 eV off (root mean square), where 0.5 was allowed and predicting no change gives 0.70. A change of insulator was 0.69 eV off for electrons, against 0.64, and 0.87 for holes, against 0.92. Without silica, both were about twice as far off as predicting no change. Against internal photoemission, the conduction edges of insulators other than silica lay 0.5 eV too low on silicon, on average, and 0.5 eV too high on germanium. Barriers for holes were 0.7 eV too high on average, and Al₂O₃'s and HfO₂'s on silicon 0.9 to 2.3 eV too high. Nine of the alloy channels weren't compared, SiGe among them. The channel's gap, which the barrier for electrons subtracts, is unchecked, as are the density, the permittivity and the bonds.", "properties": {}}, "caveats": ["The potential feels no long-range field, and it sets where the ions near the interface end up, and so the interface's dipole. Melting eight pairs again in r²SCAN moved their mean barriers by up to 0.7 eV, and the standard errors leave that out.", "A stack has a gap if r²SCAN gives it over 0.3 eV at its one k-point. The others are averaged in, and the mean is unsound if they are the majority.", "By our own rule, a cell is partly crystallised if its cations' strongest Bragg peak is over half a perfect crystal's. Glassy ones have 0.15 to 0.4 of it, and some lie between.", "The hybrid's gaps of these glasses can miss those of real films by about 2 eV either way. Silica's is 9.9 eV against a measured 8.9 (Afanas'ev and Stesmans, 2000)."], "against_photoemission": "This very pair wasn't compared. In the check's Ta₂O₅ on Si, the barrier for holes is 0.53 eV above one group's measured value. This design may miss by another amount.", "this_stack": {"electron_barrier_ev": 0.718, "hole_barrier_ev": 4.545, "r2scan_gap_at_one_k_point_ev": 0.012}, "mean_of_all_stacks": {"electron_barrier_ev": 0.923, "hole_barrier_ev": 4.34, "percent_with_a_gap": 60.0}, "partly_crystallised": false, "strongest_bragg_peak_of_the_cations": 0.184, "mean_atom_of_the_channel_faces": {"bonds_to_insulator_anions": 2.125, "bonds_to_insulator_cations": 0.0, "bonds_along_the_face": 0.0, "share_with_under_four_bonds": 0.0}, "largest_force_left_ev_angstrom": 0.108, "quench_ps": 13.8, "structure_from_learned_potential": {"lattice_angstrom": [[10.88, 0.0, 0.0], [0.0, 10.88, 0.0], [0.0, 0.0, 32.532]], "sites_fractional": [["Si", 0.9678, 0.9718, 0.4233], ["Si", 0.2835, 0.2639, 0.4184], ["Si", 0.9686, 0.4726, 0.4258], ["Si", 0.3229, 0.7455, 0.437], ["Si", 0.4602, 0.9773, 0.4159], ["Si", 0.7511, 0.2775, 0.4196], ["Si", 0.4929, 0.473, 0.4111], ["Si", 0.7587, 0.769, 0.4193], ["Si", 0.1206, 0.3715, 0.3837], ["Si", 0.3732, 0.1253, 0.3723], ["Si", 0.1096, 0.8838, 0.3763], ["Si", 0.3697, 0.6229, 0.3787], ["Si", 0.632, 0.3741, 0.3697], ["Si", 0.8662, 0.1234, 0.3822], ["Si", 0.6166, 0.8745, 0.3778], ["Si", 0.873, 0.6217, 0.3807], ["Si", 0.9991, 0.2449, 0.3384], ["Si", 0.243, 0.9978, 0.3344], ["Si", 0.9982, 0.7464, 0.3365], ["Si", 0.2425, 0.4971, 0.3374], ["Si", 0.5011, 0.248, 0.3321], ["Si", 0.746, 0.0008, 0.3364], ["Si", 0.4972, 0.7456, 0.3353], ["Si", 0.755, 0.5066, 0.3333], ["Si", 0.125, 0.125, 0.2926], ["Si", 0.375, 0.375, 0.2926], ["Si", 0.125, 0.625, 0.2926], ["Si", 0.375, 0.875, 0.2926], ["Si", 0.625, 0.125, 0.2926], ["Si", 0.875, 0.375, 0.2926], ["Si", 0.625, 0.625, 0.2926], ["Si", 0.875, 0.875, 0.2926], ["Si", 0.0, 0.0, 0.2508], ["Si", 0.25, 0.25, 0.2508], ["Si", 0.0, 0.5, 0.2508], ["Si", 0.25, 0.75, 0.2508], ["Si", 0.5, 0.0, 0.2508], ["Si", 0.75, 0.25, 0.2508], ["Si", 0.5, 0.5, 0.2508], ["Si", 0.75, 0.75, 0.2508], ["Si", 0.125, 0.375, 0.209], ["Si", 0.375, 0.125, 0.209], ["Si", 0.125, 0.875, 0.209], ["Si", 0.375, 0.625, 0.209], ["Si", 0.625, 0.375, 0.209], ["Si", 0.875, 0.125, 0.209], ["Si", 0.625, 0.875, 0.209], ["Si", 0.875, 0.625, 0.209], ["Si", 0.0, 0.25, 0.1672], ["Si", 0.25, 0.0, 0.1672], ["Si", 0.0, 0.75, 0.1672], ["Si", 0.25, 0.5, 0.1672], ["Si", 0.5, 0.25, 0.1672], ["Si", 0.75, 0.0, 0.1672], ["Si", 0.5, 0.75, 0.1672], ["Si", 0.75, 0.5, 0.1672], ["Si", 0.125, 0.125, 0.1254], ["Si", 0.375, 0.375, 0.1254], ["Si", 0.125, 0.625, 0.1254], ["Si", 0.375, 0.875, 0.1254], ["Si", 0.625, 0.125, 0.1254], ["Si", 0.875, 0.375, 0.1254], ["Si", 0.625, 0.625, 0.1254], ["Si", 0.875, 0.875, 0.1254], ["Si", 0.0098, 0.9892, 0.0861], ["Si", 0.2488, 0.2527, 0.0819], ["Si", 0.9995, 0.5032, 0.0825], ["Si", 0.25, 0.7494, 0.0821], ["Si", 0.4945, 0.0017, 0.082], ["Si", 0.7517, 0.2487, 0.0856], ["Si", 0.5016, 0.5002, 0.0863], ["Si", 0.7428, 0.7568, 0.0838], ["Si", 0.1191, 0.3745, 0.0382], ["Si", 0.3813, 0.1332, 0.0386], ["Si", 0.1308, 0.877, 0.0386], ["Si", 0.3744, 0.6147, 0.0435], ["Si", 0.6387, 0.3882, 0.0466], ["Si", 0.8724, 0.1075, 0.0503], ["Si", 0.6103, 0.8742, 0.0385], ["Si", 0.8835, 0.6465, 0.0452], ["Si", 0.9905, 0.2223, 0.007], ["Si", 0.2212, 0.0446, 0.9975], ["Si", 0.9857, 0.7929, 0.9895], ["Si", 0.2882, 0.4624, 0.0003], ["Si", 0.5132, 0.278, 0.0035], ["Si", 0.7678, 0.9774, 0.0039], ["Si", 0.5082, 0.7169, 0.9989], ["Si", 0.7395, 0.5405, 0.0061], ["O", 0.4603, 0.4309, 0.8145], ["O", 0.3385, 0.8894, 0.4238], ["O", 0.3086, 0.7761, 0.7317], ["O", 0.9916, 0.3406, 0.8657], ["O", 0.6375, 0.2569, 0.7972], ["Ta", 0.2333, 0.4308, 0.6633], ["O", 0.3065, 0.1113, 0.8549], ["Ta", 0.3365, 0.7465, 0.7848], ["O", 0.8678, 0.3812, 0.6197], ["O", 0.8911, 0.2326, 0.8034], ["Ta", 0.1117, 0.6352, 0.5063], ["O", 0.742, 0.0566, 0.9617], ["O", 0.624, 0.6255, 0.9894], ["O", 0.9747, 0.4822, 0.7848], ["Si", 0.3637, 0.9774, 0.6603], ["Si", 0.5232, 0.3887, 0.6255], ["Ta", 0.1299, 0.5018, 0.8156], ["O", 0.4653, 0.6828, 0.623], ["O", 0.6329, 0.8112, 0.5787], ["Ta", 0.7852, 0.0306, 0.6885], ["O", 0.8663, 0.5901, 0.8932], ["O", 0.8476, 0.8683, 0.6992], ["O", 0.7548, 0.0887, 0.7411], ["O", 0.1471, 0.3353, 0.7895], ["O", 0.297, 0.0778, 0.6906], ["O", 0.4063, 0.3587, 0.4304], ["Si", 0.1013, 0.3799, 0.898], ["O", 0.2562, 0.5965, 0.6724], ["Ta", 0.3749, 0.7361, 0.6693], ["O", 0.0308, 0.4527, 0.9338], ["Ta", 0.923, 0.5512, 0.605], ["O", 0.4288, 0.7321, 0.9544], ["O", 0.3726, 0.3869, 0.6347], ["O", 0.0107, 0.0168, 0.4693], ["Si", 0.8252, 0.777, 0.6589], ["O", 0.0575, 0.0485, 0.5586], ["O", 0.2795, 0.3614, 0.7158], ["O", 0.6473, 0.2452, 0.4542], ["O", 0.0493, 0.6308, 0.8425], ["O", 0.4423, 0.7264, 0.4669], ["O", 0.5686, 0.2516, 0.6188], ["O", 0.5619, 0.5212, 0.453], ["O", 0.6025, 0.449, 0.6624], ["O", 0.8589, 0.3723, 0.4365], ["O", 0.1972, 0.7182, 0.4613], ["O", 0.6677, 0.5066, 0.8195], ["O", 0.9622, 0.8084, 0.8859], ["Ta", 0.6868, 0.7343, 0.7991], ["Si", 0.3568, 0.0507, 0.8117], ["O", 0.2355, 0.6003, 0.7862], ["O", 0.0668, 0.4643, 0.6409], ["O", 0.4655, 0.8888, 0.6825], ["Ta", 0.3378, 0.6346, 0.9171], ["O", 0.8534, 0.8625, 0.9901], ["Si", 0.0917, 0.8286, 0.9089], ["O", 0.4284, 0.0541, 0.6236], ["O", 0.0649, 0.1733, 0.7383], ["O", 0.7605, 0.5942, 0.5898], ["O", 0.9794, 0.6656, 0.962], ["O", 0.2379, 0.5718, 0.5307], ["O", 0.7754, 0.2325, 0.9045], ["O", 0.6908, 0.7219, 0.4617], ["Si", 0.5664, 0.6521, 0.4761], ["Ta", 0.9663, 0.3051, 0.6599], ["O", 0.2966, 0.1964, 0.463], ["O", 0.8659, 0.8646, 0.4353], ["Ta", 0.4797, 0.2034, 0.4734], ["O", 0.1735, 0.2615, 0.9148], ["O", 0.5397, 0.4716, 0.5857], ["O", 0.2736, 0.0411, 0.9488], ["O", 0.099, 0.1316, 0.9886], ["Si", 0.7512, 0.2034, 0.9533], ["O", 0.9983, 0.5699, 0.5569], ["O", 0.197, 0.4576, 0.8691], ["O", 0.4884, 0.2172, 0.526], ["O", 0.4784, 0.5247, 0.9028], ["O", 0.7186, 0.6538, 0.749], ["O", 0.807, 0.4915, 0.9639], ["O", 0.6198, 0.7096, 0.8545], ["O", 0.8789, 0.2548, 0.9739], ["O", 0.1371, 0.2624, 0.6661], ["O", 0.0623, 0.7964, 0.5282], ["Si", 0.594, 0.4005, 0.7926], ["O", 0.7709, 0.0717, 0.8412], ["O", 0.483, 0.64, 0.7068], ["O", 0.0232, 0.5259, 0.4688], ["O", 0.2666, 0.5247, 0.955], ["O", 0.6356, 0.0701, 0.6651], ["Ta", 0.198, 0.0917, 0.8994], ["O", 0.5694, 0.6326, 0.5253], ["Ta", 0.2298, 0.1947, 0.7256], ["Ta", 0.9873, 0.9506, 0.524], ["O", 0.1687, 0.9281, 0.8828], ["O", 0.5027, 0.0326, 0.4606], ["O", 0.6742, 0.9014, 0.787], ["O", 0.3145, 0.9077, 0.8075], ["O", 0.7163, 0.6808, 0.6679], ["O", 0.3072, 0.1337, 0.7732], ["O", 0.3978, 0.3644, 0.9888], ["O", 0.6057, 0.4334, 0.7445], ["Ta", 0.6701, 0.0816, 0.7958], ["O", 0.8443, 0.7267, 0.8216], ["O", 0.92, 0.3612, 0.7115], ["O", 0.6161, 0.2541, 0.9664], ["O", 0.1843, 0.7133, 0.912], ["O", 0.3607, 0.6699, 0.8561], ["O", 0.9374, 0.6971, 0.6395], ["Ta", 0.5923, 0.6391, 0.5814], ["O", 0.4978, 0.6926, 0.7892], ["O", 0.8249, 0.9275, 0.546], ["O", 0.7931, 0.8989, 0.629], ["O", 0.2704, 0.8662, 0.6469], ["O", 0.0633, 0.8788, 0.9546], ["O", 0.8957, 0.142, 0.6647], ["Si", 0.5667, 0.1065, 0.621], ["Ta", 0.6299, 0.5664, 0.706], ["Ta", 0.9859, 0.3182, 0.7667], ["O", 0.0145, 0.1028, 0.8854], ["Si", 0.7271, 0.9221, 0.5827], ["O", 0.5048, 0.0562, 0.812], ["Ta", 0.8902, 0.1937, 0.8635], ["Si", 0.9238, 0.6875, 0.8607], ["O", 0.6539, 0.0502, 0.5861], ["Ta", 0.5119, 0.5726, 0.8488], ["Si", 0.9189, 0.5507, 0.938]]}, "structure_after_r2scan": {"lattice_angstrom": [[10.88, 0.0, 0.0], [0.0, 10.88, 0.0], [0.0, 0.0, 32.532]], "sites_fractional": [["Si", 0.9751, 0.9699, 0.4211], ["Si", 0.288, 0.2651, 0.4177], ["Si", 0.9706, 0.4739, 0.423], ["Si", 0.3294, 0.7479, 0.434], ["Si", 0.4669, 0.9804, 0.4147], ["Si", 0.7535, 0.2794, 0.4182], ["Si", 0.4973, 0.4739, 0.4102], ["Si", 0.7639, 0.7705, 0.4172], ["Si", 0.1233, 0.3717, 0.383], ["Si", 0.3747, 0.1265, 0.3715], ["Si", 0.1184, 0.8759, 0.3763], ["Si", 0.3742, 0.6224, 0.3773], ["Si", 0.6347, 0.3751, 0.3685], ["Si", 0.8696, 0.1239, 0.3822], ["Si", 0.6207, 0.8763, 0.3767], ["Si", 0.8755, 0.6228, 0.3791], ["Si", 0.9999, 0.2458, 0.3379], ["Si", 0.2437, 0.9972, 0.334], ["Si", 0.9991, 0.7484, 0.3354], ["Si", 0.2441, 0.4974, 0.3368], ["Si", 0.5021, 0.2491, 0.3316], ["Si", 0.7492, 0.0027, 0.3358], ["Si", 0.4997, 0.7472, 0.3348], ["Si", 0.7568, 0.508, 0.3324], ["Si", 0.125, 0.125, 0.2926], ["Si", 0.375, 0.375, 0.2926], ["Si", 0.125, 0.625, 0.2926], ["Si", 0.375, 0.875, 0.2926], ["Si", 0.625, 0.125, 0.2926], ["Si", 0.875, 0.375, 0.2926], ["Si", 0.625, 0.625, 0.2926], ["Si", 0.875, 0.875, 0.2926], ["Si", 0.0, 0.0, 0.2508], ["Si", 0.25, 0.25, 0.2508], ["Si", 0.0, 0.5, 0.2508], ["Si", 0.25, 0.75, 0.2508], ["Si", 0.5, 0.0, 0.2508], ["Si", 0.75, 0.25, 0.2508], ["Si", 0.5, 0.5, 0.2508], ["Si", 0.75, 0.75, 0.2508], ["Si", 0.125, 0.375, 0.209], ["Si", 0.375, 0.125, 0.209], ["Si", 0.125, 0.875, 0.209], ["Si", 0.375, 0.625, 0.209], ["Si", 0.625, 0.375, 0.209], ["Si", 0.875, 0.125, 0.209], ["Si", 0.625, 0.875, 0.209], ["Si", 0.875, 0.625, 0.209], ["Si", 0.0, 0.25, 0.1672], ["Si", 0.25, 0.0, 0.1672], ["Si", 0.0, 0.75, 0.1672], ["Si", 0.25, 0.5, 0.1672], ["Si", 0.5, 0.25, 0.1672], ["Si", 0.75, 0.0, 0.1672], ["Si", 0.5, 0.75, 0.1672], ["Si", 0.75, 0.5, 0.1672], ["Si", 0.125, 0.125, 0.1254], ["Si", 0.375, 0.375, 0.1254], ["Si", 0.125, 0.625, 0.1254], ["Si", 0.375, 0.875, 0.1254], ["Si", 0.625, 0.125, 0.1254], ["Si", 0.875, 0.375, 0.1254], ["Si", 0.625, 0.625, 0.1254], ["Si", 0.875, 0.875, 0.1254], ["Si", 0.0101, 0.989, 0.0855], ["Si", 0.2504, 0.2519, 0.0814], ["Si", 0.9996, 0.5034, 0.0818], ["Si", 0.2502, 0.7496, 0.0818], ["Si", 0.4961, 0.0005, 0.0814], ["Si", 0.7523, 0.2479, 0.0854], ["Si", 0.5038, 0.4985, 0.0856], ["Si", 0.7457, 0.7539, 0.0832], ["Si", 0.1201, 0.3741, 0.0371], ["Si", 0.3842, 0.1336, 0.0376], ["Si", 0.1326, 0.8771, 0.0373], ["Si", 0.3754, 0.6143, 0.0428], ["Si", 0.6423, 0.3876, 0.0452], ["Si", 0.8724, 0.107, 0.0493], ["Si", 0.6139, 0.873, 0.0376], ["Si", 0.8869, 0.6469, 0.0428], ["Si", 0.9919, 0.2207, 0.0059], ["Si", 0.2227, 0.0448, 0.9976], ["Si", 0.9889, 0.7877, 0.9901], ["Si", 0.2919, 0.4604, 0.9997], ["Si", 0.517, 0.2784, 0.0022], ["Si", 0.7719, 0.9749, 0.0022], ["Si", 0.5128, 0.7134, 0.9987], ["Si", 0.7426, 0.5388, 0.0047], ["O", 0.4718, 0.4224, 0.8108], ["O", 0.3455, 0.8932, 0.4226], ["O", 0.3231, 0.7723, 0.7298], ["O", 0.9969, 0.3357, 0.8614], ["O", 0.6545, 0.2552, 0.7946], ["Ta", 0.2495, 0.4316, 0.6603], ["O", 0.3156, 0.1056, 0.8544], ["Ta", 0.3435, 0.742, 0.7835], ["O", 0.8838, 0.3816, 0.6166], ["O", 0.9045, 0.2172, 0.8005], ["Ta", 0.1236, 0.6302, 0.503], ["O", 0.7424, 0.0554, 0.9603], ["O", 0.6273, 0.623, 0.987], ["O", 0.9791, 0.4696, 0.7821], ["Si", 0.3835, 0.9825, 0.6604], ["Si", 0.5358, 0.3901, 0.6206], ["Ta", 0.1343, 0.4952, 0.8116], ["O", 0.4807, 0.6882, 0.6204], ["O", 0.656, 0.8109, 0.5754], ["Ta", 0.8033, 0.0254, 0.6866], ["O", 0.8706, 0.5884, 0.8909], ["O", 0.8738, 0.8639, 0.6967], ["O", 0.7631, 0.0771, 0.7402], ["O", 0.1591, 0.334, 0.7811], ["O", 0.3187, 0.0844, 0.6906], ["O", 0.4111, 0.3592, 0.4292], ["Si", 0.1042, 0.3759, 0.8946], ["O", 0.2736, 0.5991, 0.6694], ["Ta", 0.3891, 0.7387, 0.6675], ["O", 0.0335, 0.4506, 0.9299], ["Ta", 0.9383, 0.5491, 0.6019], ["O", 0.4343, 0.7283, 0.9531], ["O", 0.3857, 0.3887, 0.6296], ["O", 0.023, 0.0124, 0.467], ["Si", 0.8463, 0.7752, 0.657], ["O", 0.0929, 0.0466, 0.5545], ["O", 0.2989, 0.3644, 0.7126], ["O", 0.6511, 0.2484, 0.4533], ["O", 0.0518, 0.6228, 0.8385], ["O", 0.4489, 0.7298, 0.4642], ["O", 0.5831, 0.2537, 0.6139], ["O", 0.5663, 0.5226, 0.4519], ["O", 0.612, 0.4519, 0.658], ["O", 0.8605, 0.3753, 0.4349], ["O", 0.2043, 0.7179, 0.4583], ["O", 0.6756, 0.5076, 0.815], ["O", 0.9734, 0.8051, 0.8826], ["Ta", 0.6924, 0.7258, 0.7976], ["Si", 0.3678, 0.0487, 0.8112], ["O", 0.2367, 0.5993, 0.7826], ["O", 0.0854, 0.4634, 0.6367], ["O", 0.4832, 0.8908, 0.6822], ["Ta", 0.3441, 0.6303, 0.9164], ["O", 0.8586, 0.864, 0.9864], ["Si", 0.0986, 0.8254, 0.9082], ["O", 0.4479, 0.0553, 0.6228], ["O", 0.0803, 0.166, 0.7346], ["O", 0.7754, 0.5931, 0.5862], ["O", 0.9858, 0.6657, 0.9584], ["O", 0.2517, 0.5587, 0.5234], ["O", 0.7804, 0.227, 0.9022], ["O", 0.6968, 0.7228, 0.4596], ["Si", 0.5719, 0.6552, 0.474], ["Ta", 0.9839, 0.2989, 0.6553], ["O", 0.3028, 0.1975, 0.4623], ["O", 0.8709, 0.8653, 0.4332], ["Ta", 0.485, 0.2032, 0.4731], ["O", 0.1788, 0.2598, 0.9119], ["O", 0.5544, 0.4734, 0.5809], ["O", 0.2785, 0.0395, 0.9488], ["O", 0.1007, 0.1315, 0.9864], ["Si", 0.7536, 0.2016, 0.9515], ["O", 0.0146, 0.5648, 0.5538], ["O", 0.2008, 0.4507, 0.8648], ["O", 0.4948, 0.216, 0.5256], ["O", 0.4799, 0.5186, 0.8999], ["O", 0.7298, 0.6516, 0.7464], ["O", 0.8108, 0.4917, 0.962], ["O", 0.6218, 0.7013, 0.8523], ["O", 0.8823, 0.253, 0.9716], ["O", 0.1559, 0.264, 0.6642], ["O", 0.0815, 0.792, 0.5264], ["Si", 0.6068, 0.3966, 0.789], ["O", 0.7818, 0.0609, 0.8392], ["O", 0.5026, 0.6437, 0.7032], ["O", 0.0269, 0.529, 0.4657], ["O", 0.2697, 0.5225, 0.9535], ["O", 0.6565, 0.0778, 0.6625], ["Ta", 0.2058, 0.088, 0.8991], ["O", 0.5775, 0.6393, 0.5233], ["Ta", 0.2447, 0.2003, 0.7257], ["Ta", 0.0128, 0.9492, 0.5223], ["O", 0.1757, 0.9259, 0.882], ["O", 0.5115, 0.0339, 0.4595], ["O", 0.6758, 0.8924, 0.7864], ["O", 0.3277, 0.9052, 0.8053], ["O", 0.7374, 0.6774, 0.6654], ["O", 0.3173, 0.1325, 0.7732], ["O", 0.4019, 0.3644, 0.9864], ["O", 0.6164, 0.4299, 0.7406], ["Ta", 0.6814, 0.0757, 0.7937], ["O", 0.8489, 0.7259, 0.8203], ["O", 0.9263, 0.3472, 0.708], ["O", 0.6181, 0.2546, 0.9639], ["O", 0.1933, 0.7107, 0.9087], ["O", 0.3656, 0.6627, 0.8524], ["O", 0.9557, 0.6961, 0.6358], ["Ta", 0.6072, 0.6413, 0.5789], ["O", 0.5025, 0.6823, 0.7861], ["O", 0.8518, 0.9331, 0.5466], ["O", 0.808, 0.8978, 0.6278], ["O", 0.2889, 0.8728, 0.6462], ["O", 0.069, 0.8743, 0.9534], ["O", 0.9147, 0.1364, 0.6636], ["Si", 0.5858, 0.109, 0.619], ["Ta", 0.6462, 0.5641, 0.7028], ["Ta", 0.991, 0.3071, 0.7621], ["O", 0.022, 0.0996, 0.884], ["Si", 0.7474, 0.9237, 0.581], ["O", 0.5152, 0.0583, 0.8105], ["Ta", 0.8962, 0.186, 0.8615], ["Si", 0.9311, 0.6839, 0.8587], ["O", 0.6709, 0.05, 0.5838], ["Ta", 0.5143, 0.5649, 0.8459], ["Si", 0.923, 0.55, 0.9362]]}, "definitions": "The barrier for holes is the channel's valence edge less the insulator's, and that for electrons is the insulator's conduction edge less the channel's. By our own rule, the glass's valence edge passes over one filled level for every 20 anions, which in oxides usually puts it 0.2 to 0.7 eV under the highest, and with nitrogen can put it further. Its conduction edge passes over up to as many empty levels that are spread over fewer than ten atoms.", "run_times": ["r²SCAN and HSE06 on the channel's crystal in our DFT code (8 atoms): 26 s on 16 vCPUs (Intel Xeon).", "melt, quench and vibrations of the glass with PET-MAD, 6 runs (99 atoms): 1,942 to 2,043 s each on 4 vCPUs (AMD EPYC).", "r²SCAN relaxation of the glass in our DFT code, 6 runs (99 atoms): 217 to 488 s each on 16 vCPUs (AMD EPYC, Intel Xeon).", "levels of the glass in our DFT code, once with HSE06 and twice with dielectric-dependent PBE0, 6 runs (99 atoms): 219 to 528 s each on 16 vCPUs (AMD EPYC, Intel Xeon).", "melt and quench of the insulator on the channel with PET-MAD, 10 runs (213 atoms): 507 to 1,088 s each on 16 vCPUs (AMD EPYC, Intel Xeon).", "r²SCAN relaxation of the stack in our DFT code, 10 runs (213 atoms): 96 to 219 s each on 16 vCPUs (AMD EPYC, Intel Xeon)."]}